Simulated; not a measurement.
{"formula": "LiCoPO4", "space_group": "Pnma", "property": "band gap", "method": {"name": "HSE06, without phonons or spin–orbit coupling", "program": "dft", "known_error": "In our tests on 44 magnetic insulators of 3d metals, HSE06 missed the measured gap, mostly an edge of absorption, by 0.7 eV on average, and was usually too wide."}, "notes": ["Excitations within a partly filled d shell can absorb light far below this gap.", "The remaining notes are on the crystal's structure and ground state.", "r²SCAN+U can choose the wrong magnetic order, or give one to a crystal that really has none."], "structure": {"cell": {"a": 10.178, "b": 5.926, "c": 4.704}, "sites": [["Li", "4a", 0, 0, 0], ["Co", "4c", 0.2189, 0.25, 0.4796], ["P", "4c", 0.4049, 0.25, 0.916], ["O", "4c", 0.0454, 0.25, 0.7073], ["O", "4c", 0.402, 0.25, 0.2393], ["O", "8d", 0.1662, 0.5441, 0.2781]], "relaxed_in": "r²SCAN+U (U = 2.3 eV on Co)", "starting_structure": "a measured one from the Crystallography Open Database"}, "values": {"band_gap_eV": 4.56, "gap_type": "direct", "valence_top_at": "Γ", "conduction_bottom_at": "Γ", "least_direct_gap_eV": 4.56, "sizes_of_the_largest_moments_within_atomic_spheres_μB": {"Co": 2.63}}, "measured": ["The measured optical gap is 4.6 eV, the main edge, above weaker absorption in the visible, at an unstated temperature, by diffuse reflectance, on a powder, taken here to be of the form with space group Pnma (quoted by Zhang et al., Journal of Physics: Energy, 2021).", "A measured optical gap includes the effect of vibrations, which usually narrow it, by as much as 1 eV in the widest gaps. The exciton's binding lowers it too, and only some calculations include that. It can lie above a calculated one where the gap is indirect or forbidden, or where it is read from a Tauc plot, which depends on the kind of transition that is assumed.", "Measured: ordered moment 3.54 μB (olivine, orthorhombic, single crystal, for Co, 2 K, single-crystal neutron diffraction).", "Measured: ordered moment 3.54 μB (for Co, at a low temperature, by neutron diffraction, on a single crystal)."], "ground_state": {"method": "r²SCAN+U", "program": "dft", "energy_above_hull_meV_per_atom": 0, "band_gap_eV": 3.39, "magnetic_order": "antiferromagnetic"}, "run_times": {"this_property": ["HSE06 single point with band energies (28 atoms, 16 k-points, bands at 4 k-points, spin-polarised): 57 s on 16 vCPUs (AMD EPYC)."]}}